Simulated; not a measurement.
{"formula": "Li3YNp2Se6", "space_group": "C2/m", "property": "band gap", "method": {"name": "HSE06, without phonons or spin–orbit coupling", "program": "dft", "known_error": "We have no test on such magnets, and in our tests on four magnetic dioxides of actinides HSE06 missed the measured gap by 0.3 eV on average."}, "notes": ["The least direct gap is taken within one spin.", "HSE06 with spin–orbit coupling isn't set up here for magnets.", "Spin–orbit coupling, which is left out, splits a partly filled f shell, and may change this gap markedly.", "Coordinates of k are in the reciprocal axes of the conventional cell.", "The remaining notes are on the crystal's structure and ground state.", "A partly filled 5f shell has several states in r²SCAN, and a calculation can end in one that is up to 0.1 eV per atom above the lowest, with another gap and another ranking of the magnetic orders.", "The ground state's moments on neptunium are the spins alone, without the orbital moments that spin–orbit coupling brings. The real moments on neptunium, and their order, may be quite different, or they may vanish.", "r²SCAN puts the filled 5f levels of neptunium too high and the empty ones too low, so the real gap may be much wider than r²SCAN's.", "r²SCAN can choose the wrong magnetic order, or give one to a crystal that really has none."], "caution": "The crystal's structure or ground state is in some doubt; see the notes after the results.", "structure": {"cell": {"a": 7.191, "b": 12.459, "c": 6.91, "beta": 110.24}, "sites": [["Li", "2a", 0, 0, 0], ["Li", "4g", 0, 0.3364, 0], ["Y", "2d", 0, 0.5, 0.5], ["Np", "4h", 0, 0.167, 0.5], ["Se", "4i", 0.2578, 0, 0.7536], ["Se", "8j", 0.2519, 0.1631, 0.2449]], "relaxed_in": "r²SCAN", "starting_structure": "a calculated one from the Alexandria database"}, "values": {"band_gap_eV": 1.23, "gap_type": "indirect", "valence_top_at": "Γ", "conduction_bottom_at": "zone-boundary point k = (0.5, 0.5, −0.5)", "least_direct_gap_eV": 1.83, "least_direct_gap_at": "zone-boundary point k = (0, 1, 0)", "band_gap_with_spin_orbit_eV": null}, "ground_state": {"method": "r²SCAN", "program": "dft", "energy_above_hull_meV_per_atom": 11, "band_gap_eV": 0.59, "band_gap_with_spin_orbit_eV": 0.37, "magnetic_order": "ferromagnetic"}, "notes_on_the_results": {"notes": ["Both edges belong to the majority spin.", "The remaining notes are on the crystal's structure and ground state.", "The gap depends on the magnetic order: on the k-points of the final runs in r²SCAN, an order with opposed spins at +1.2 meV per Np has a gap about 0.4 eV wider than the given order's."]}, "run_times": {"this_property": ["HSE06 single point with band energies, 2 runs (12 atoms, 3×3×3 k-mesh, bands at 6 k-points, spin-polarised): 5.6 to 5.9 min each on 16 vCPUs (Intel Xeon).", "PBEsol+U single point, 3 runs (12 atoms, 12 k-points, spin-polarised): 8 to 81 s each on 4 vCPUs (AMD EPYC), summing to 2.0 min.", "PBEsol+U search for the lowest filling of the orbitals (12 atoms, 12 k-points, spin-polarised, light settings): 64 s on 4 vCPUs (AMD EPYC).", "Together these used 3.3 vCPU-hours."]}}